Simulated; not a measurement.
{"material": "amorphous SiO₂/largely crystalline HfO₂ with an oxide layer of 50% Ac and 50% Hg", "family": "dipole layers between amorphous silica and largely crystalline hafnia", "design": {"dopant": "Hg", "codopant": "Ac", "share": 50}, "added_cations_1e14_per_cm2": {"Ac": 3.63, "Hg": 3.63}, "method": "Learned potentials made this structure. NEP89 quenched the two films, and PET-MAD relaxed them, and then, with every mass set to 25 u, melted the middle of the stack at 5000 K, held it at 3200 K for 4.5 ps, cooled it to 1400 K in 9 ps and then to 100 K, and relaxed it. r²SCAN at 500 eV (PAW, Γ point, dipole correction) then relaxed it for up to 12 steps, towards 0.12 eV/Å. Atoms tagged 0 stayed where the potentials put them, and those tagged 2 moved as one body. The undoped stacks' and crystalline oxides' values were calculated beforehand in the DFT code, with the same PAW files. A threshold shift is the vacuum step of a blank, which is the same stack with a layer of HfO₂, less this stack's.", "check_against_measurements": "This method missed its check: for six elements, differences between mean shifts were 0.32 V off, where 0.25 was allowed and predicting no change gives 0.44. That supports a large change's direction, and not its size. The other quantities are unchecked. No measured shift was compared for Ac. No measured shift was compared for Hg.", "limits": "There is no silicon channel, gate metal or fixed charge, and the layer was put at the interface by hand. The potentials have no explicit long-range electrostatics. PET-MAD's energies favour large dipoles more than r²SCAN's do, so it probably exaggerates differences between layers. The slab's free faces can set its gap. The melt's height is fixed by an assumed volume for each oxide, which the added thickness mostly repeats.", "note": "This is one small glass. Its step scatters from glass to glass by 0.6 to 1.2 V, depending on the layer, so only the mean of many is a prediction. A state's shares are as the DFT code divides it among the atoms, and another division would give other shares.", "zero_of_the_shifts": "The blank only adds HfO₂ to HfO₂, which should shift nothing, yet its vacuum step lies 0.26 ± 0.05 V from that of the stack with no layer, for an unknown cause. So the zero of these shifts is unsure by about that much, and those from the blank were mostly more negative than the measured ones.", "r2SCAN": {"vacuum_step_hafnia_less_silica_eV": -0.471, "slab_gap_eV": 1.92, "highest_filled_state_shares": {"O": 0.96, "Si": 0.0, "Hf": 0.04, "Ac": 0.0, "Hg": 0.0}, "lowest_empty_state_shares": {"O": 0.52, "Si": 0.03, "Hf": 0.01, "Ac": 0.02, "Hg": 0.42}, "threshold_shift_V": -0.48, "largest_force_left_eV_per_angstrom": 1.582, "dopants": {"Ac": {"effective_coordination_number": 5.36, "oxygen_bond_angstrom": 2.506, "share_of_its_oxygens_on_Si": 0.43, "share_of_its_oxygens_on_Hf": 0.52}, "Hg": {"effective_coordination_number": 2.28, "oxygen_bond_angstrom": 2.089, "share_of_its_oxygens_on_Si": 0.6, "share_of_its_oxygens_on_Hf": 0.5}}, "Si_O_Si_bridges": 41, "oxygens_on_one_Si": 14, "O_O_bonds": 0}, "structure_from_the_learned_potentials": {"cell_angstrom": [10.5, 10.5, 29.0], "elements": "O O O O Si O O Si O O O Si O O Si O O Si O O O O O O O O O O Si O Si O Si O O Si O Si O O O O Si O Si O O Si O O Si Si Si O O Si O O O O O Si Si O Si Si O Si Si Si O O O O O O O O O O Hf Hf Hf Hf Hf O Hf O O Hf Hf O O O O O O O O Hf O O O Hf Hf O Hf O O Hf Hf O Hf O O Hf O O O O O O Hf O O Hf Hf Hf O O Hf Hf Hf O Hf O O O O O O O O O O Ac O Ac Hg O Hg O O Ac O Ac O Hg Hg O O O", "tags": "010000101011000010001100101101100111011101101010101010001111111000110110212121212221211122121222221122121221111222212111122112112111222211111221111111111111111111", "positions_angstrom": [[1.927, 1.31, 7.426], [8.43, 7.248, 19.235], [3.949, 4.829, 5.655], [0.362, 1.265, 5.305], [1.901, 1.433, 5.793], [4.692, 8.739, 5.171], [6.412, 4.749, 10.164], [2.369, 4.428, 5.785], [0.549, 9.782, 11.831], [0.579, 6.617, 7.229], [0.665, 6.125, 11.652], [2.207, 5.553, 11.805], [9.398, 4.539, 7.006], [5.057, 4.369, 7.856], [8.849, 8.543, 5.851], [2.846, 0.21, 5.279], [9.569, 7.219, 9.848], [0.757, 1.27, 8.542], [10.086, 7.746, 5.129], [2.122, 8.178, 5.65], [1.06, 1.706, 14.619], [6.966, 3.92, 12.648], [7.41, 8.107, 5.218], [7.438, 3.297, 8.231], [4.992, 2.573, 9.553], [5.612, 6.641, 6.464], [4.544, 7.888, 9.197], [2.958, 9.125, 11.048], [5.364, 5.053, 6.425], [0.107, 2.622, 12.345], [5.554, 1.243, 10.3], [6.166, 9.104, 7.289], [8.04, 3.655, 6.754], [5.113, 1.111, 11.86], [0.258, 4.992, 9.333], [8.668, 8.358, 9.051], [9.86, 1.13, 7.738], [1.751, 10.213, 10.854], [2.212, 1.213, 11.415], [0.623, 2.364, 9.768], [2.357, 2.89, 5.231], [7.192, 8.068, 9.791], [7.306, 4.964, 11.507], [6.804, 4.389, 5.944], [10.248, 2.29, 13.97], [1.598, 4.3, 7.24], [3.203, 6.46, 10.897], [5.981, 8.136, 5.981], [2.673, 5.778, 13.32], [1.528, 5.65, 5.03], [6.891, 8.013, 11.415], [9.491, 1.085, 6.151], [6.019, 3.707, 8.978], [8.904, 10.156, 5.699], [3.611, 9.394, 7.477], [0.962, 7.053, 5.711], [7.723, 9.132, 12.224], [9.116, 9.783, 9.517], [7.168, 6.519, 11.999], [1.237, 10.416, 9.362], [8.903, 4.881, 11.115], [9.491, 6.046, 19.039], [3.995, 7.852, 10.688], [8.875, 8.168, 7.425], [4.966, 9.235, 8.368], [0.256, 5.11, 7.744], [2.188, 3.969, 11.372], [1.332, 2.602, 11.244], [3.306, 9.262, 5.877], [10.027, 5.835, 10.486], [5.116, 10.43, 9.432], [8.444, 2.309, 5.931], [2.632, 6.556, 23.908], [2.771, 10.121, 20.282], [2.628, 1.307, 23.911], [7.971, 2.369, 18.356], [6.13, 8.996, 23.966], [6.202, 4.131, 20.543], [4.377, 1.346, 21.956], [5.337, 2.51, 18.83], [9.631, 5.185, 22.436], [4.38, 2.6, 23.541], [0.881, 7.848, 23.538], [5.347, 4.246, 16.797], [7.879, 7.849, 23.538], [9.034, 5.214, 17.688], [1.984, 5.617, 18.138], [9.505, 10.099, 20.326], [7.879, 1.349, 21.956], [0.88, 2.598, 23.539], [0.962, 3.08, 20.027], [2.631, 8.997, 23.97], [8.289, 9.926, 18.096], [0.882, 4.07, 22.15], [0.876, 1.348, 21.954], [2.631, 3.748, 23.968], [9.629, 6.553, 23.908], [7.878, 6.599, 21.954], [5.913, 8.449, 16.906], [9.602, 0.962, 18.775], [6.128, 6.555, 23.908], [9.63, 3.744, 23.962], [3.271, 7.23, 18.309], [2.633, 10.435, 22.442], [3.272, 6.518, 15.059], [6.13, 1.306, 23.911], [6.13, 5.185, 22.437], [6.342, 0.188, 15.276], [0.443, 6.866, 18.752], [7.815, 8.984, 19.818], [7.269, 2.493, 20.218], [7.88, 9.322, 22.15], [6.13, 10.435, 22.441], [9.631, 8.993, 23.962], [6.131, 3.747, 23.965], [8.848, 3.393, 16.87], [4.378, 6.596, 21.951], [9.663, 1.482, 16.716], [5.579, 5.416, 18.518], [2.467, 4.937, 20.187], [5.902, 8.438, 19.841], [4.38, 4.07, 22.151], [4.38, 7.847, 23.538], [0.818, 3.886, 18.169], [3.542, 8.45, 15.082], [7.881, 2.6, 23.539], [4.699, 9.824, 16.073], [4.331, 4.04, 19.753], [4.38, 9.32, 22.152], [3.482, 4.194, 17.806], [5.226, 7.353, 18.387], [4.271, 0.832, 19.635], [9.632, 10.435, 22.439], [0.884, 9.321, 22.152], [2.631, 5.185, 22.438], [7.88, 4.071, 22.149], [6.289, 0.547, 20.273], [3.713, 0.692, 14.881], [1.788, 5.908, 16.154], [9.463, 7.704, 14.788], [3.024, 2.432, 19.976], [9.631, 1.303, 23.911], [0.879, 6.596, 21.954], [7.118, 1.496, 10.275], [4.947, 5.893, 15.817], [5.925, 2.264, 13.947], [7.099, 3.55, 15.997], [2.316, 2.101, 16.567], [1.51, 8.515, 19.777], [1.005, 1.363, 18.781], [10.308, 8.448, 13.121], [4.337, 3.152, 15.518], [9.761, 5.054, 20.276], [8.846, 0.636, 11.306], [9.511, 2.412, 20.207], [8.441, 9.965, 15.743], [3.957, 0.254, 17.687], [9.734, 5.708, 14.729], [3.761, 10.225, 13.045], [9.82, 3.667, 14.883], [5.24, 8.176, 11.686], [8.929, 1.324, 13.895]]}, "structure_after_r2SCAN": {"cell_angstrom": [10.5, 10.5, 29.0], "elements": "O O O O Si O O Si O O O Si O O Si O O Si O O O O O O O O O O Si O Si O Si O O Si O Si O O O O Si O Si O O Si O O Si Si Si O O Si O O O O O Si Si O Si Si O Si Si Si O O O O O O O O O O Hf Hf Hf Hf Hf O Hf O O Hf Hf O O O O O O O O Hf O O O Hf Hf O Hf O O Hf Hf O Hf O O Hf O O O O O O Hf O O Hf Hf Hf O O Hf Hf Hf O Hf O O O O O O O O O O Ac O Ac Hg O Hg O O Ac O Ac O Hg Hg O O O", "tags": "010000101011000010001100101101100111011101101010101010001111111000110110212121212221211122121222221122121221111222212111122112112111222211111221111111111111111111", "positions_angstrom": [[1.927, 1.31, 7.426], [8.876, 6.681, 19.188], [3.949, 4.829, 5.655], [0.362, 1.265, 5.305], [1.901, 1.433, 5.793], [4.692, 8.739, 5.171], [6.397, 4.688, 10.225], [2.369, 4.428, 5.785], [0.494, 9.402, 11.66], [0.579, 6.617, 7.229], [0.731, 6.021, 11.651], [2.277, 5.438, 11.767], [9.398, 4.539, 7.006], [5.057, 4.369, 7.856], [8.849, 8.543, 5.851], [2.846, 0.21, 5.279], [9.7, 7.306, 9.865], [0.757, 1.27, 8.542], [10.086, 7.746, 5.129], [2.122, 8.178, 5.65], [1.21, 1.292, 14.304], [7.074, 3.944, 12.736], [7.41, 8.107, 5.218], [7.438, 3.297, 8.231], [5.136, 2.466, 9.473], [5.612, 6.641, 6.464], [4.544, 7.873, 9.164], [2.978, 9.104, 10.953], [5.364, 5.053, 6.425], [0.12, 2.643, 12.328], [5.441, 1.184, 10.412], [6.166, 9.104, 7.289], [8.04, 3.655, 6.754], [4.573, 1.144, 11.77], [0.258, 5.004, 9.322], [8.643, 8.307, 9.048], [9.86, 1.13, 7.738], [1.675, 10.048, 10.779], [1.984, 1.057, 11.398], [0.619, 2.369, 9.733], [2.357, 2.89, 5.231], [7.221, 7.875, 9.786], [7.324, 4.967, 11.559], [6.804, 4.389, 5.944], [10.385, 2.046, 13.903], [1.598, 4.3, 7.24], [3.234, 6.428, 10.891], [5.981, 8.136, 5.981], [2.752, 5.508, 13.283], [1.528, 5.65, 5.03], [6.906, 7.966, 11.417], [9.491, 1.085, 6.151], [6.033, 3.715, 8.985], [8.904, 10.156, 5.699], [3.611, 9.394, 7.477], [0.962, 7.053, 5.711], [7.775, 9.084, 12.176], [8.876, 9.825, 9.374], [7.125, 6.496, 12.067], [1.122, 10.36, 9.314], [8.893, 4.957, 11.062], [9.882, 5.443, 19.01], [4.017, 7.83, 10.674], [8.875, 8.168, 7.425], [4.966, 9.235, 8.368], [0.256, 5.11, 7.744], [2.254, 3.865, 11.267], [1.316, 2.553, 11.219], [3.306, 9.262, 5.877], [10.067, 5.873, 10.485], [5.234, 10.392, 9.444], [8.444, 2.309, 5.931], [3.049, 5.856, 23.857], [3.135, 9.412, 20.252], [3.045, 0.606, 23.86], [8.322, 1.78, 18.363], [6.546, 8.296, 23.916], [6.666, 3.59, 20.466], [4.794, 0.646, 21.906], [5.835, 1.748, 19.088], [10.047, 4.485, 22.385], [4.797, 1.899, 23.49], [1.298, 7.148, 23.487], [5.568, 3.654, 16.563], [8.296, 7.149, 23.487], [9.438, 4.647, 17.619], [2.427, 4.963, 18.174], [9.879, 9.454, 20.242], [8.296, 0.649, 21.905], [1.297, 1.898, 23.488], [1.39, 2.35, 20.011], [3.047, 8.296, 23.919], [8.62, 9.342, 18.004], [1.298, 3.37, 22.099], [1.293, 0.647, 21.904], [3.047, 3.047, 23.917], [10.046, 5.853, 23.858], [8.294, 5.898, 21.903], [6.359, 8.031, 16.617], [9.945, 0.335, 18.699], [6.545, 5.855, 23.857], [10.047, 3.044, 23.911], [3.749, 6.534, 18.094], [3.049, 9.735, 22.39], [3.57, 5.916, 15.054], [6.546, 0.606, 23.86], [6.547, 4.485, 22.386], [6.285, -0.159, 15.096], [0.877, 6.214, 18.73], [8.109, 8.402, 19.73], [7.662, 1.863, 20.226], [8.296, 8.621, 22.1], [6.547, 9.735, 22.39], [10.047, 8.293, 23.911], [6.547, 3.047, 23.914], [9.056, 2.828, 16.845], [4.795, 5.896, 21.9], [9.992, 0.997, 16.644], [5.971, 4.685, 18.349], [2.953, 4.302, 20.14], [6.284, 7.62, 19.491], [4.796, 3.369, 22.1], [4.796, 7.147, 23.487], [1.235, 3.279, 18.224], [3.764, 7.794, 15.127], [8.297, 1.899, 23.488], [4.837, 9.29, 16.01], [4.803, 3.372, 19.688], [4.797, 8.619, 22.101], [3.887, 3.425, 17.749], [5.696, 6.629, 17.952], [4.661, 0.122, 19.636], [10.048, 9.734, 22.388], [1.301, 8.621, 22.101], [3.047, 4.484, 22.387], [8.296, 3.371, 22.098], [6.729, -0.346, 20.244], [3.401, -0.024, 15.199], [2.139, 5.162, 16.149], [9.997, 7.381, 14.911], [3.414, 1.759, 19.934], [10.047, 0.602, 23.86], [1.296, 5.896, 21.903], [6.893, 1.389, 11.009], [5.325, 5.47, 15.861], [6.264, 1.941, 13.619], [7.327, 2.883, 15.926], [2.337, 1.628, 16.519], [1.888, 7.846, 19.731], [1.358, 0.688, 18.698], [10.664, 8.232, 13.239], [4.522, 2.817, 15.138], [10.107, 4.425, 20.231], [8.988, 0.562, 11.236], [9.909, 1.741, 20.168], [8.37, 9.439, 15.654], [4.349, -0.313, 17.706], [10.253, 5.377, 15.015], [3.462, 10.439, 13.119], [10.136, 3.313, 14.983], [5.264, 8.172, 11.637], [9.006, 1.162, 13.803]]}, "run_times": ["melt and quench of 2 cells with the learned potential PET-MAD, 64 runs (162 atoms): 2,187 to 12,971 s each on 4 vCPUs (AMD EPYC, Intel Xeon).", "r²SCAN relaxation, 117 runs (162 atoms): 395 to 4,771 s each on 16 vCPUs (AMD EPYC, Intel Xeon).", "HSE06 single point (162 atoms): 1,364 s on 16 vCPUs (AMD EPYC)."]}